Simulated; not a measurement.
{"formula": "TiRhIrIn", "space_group": "I-4m2", "property": "orbital make-up of the electronic states", "method": {"name": "r²SCAN, with Löwdin's projections of the states", "program": "our DFT code", "known_error": "In our tests on 61 crystals, our DFT code and VASP agreed within 0.05 eV on a centre and 1 point on a share nine times in ten, but another choice of orbitals often changes a share by 10 to 60% of itself, and typically moves a centre by 0.1 eV, or by 0.3 for an early metal's d and 0.7 for a metal's p."}, "notes": ["Our DFT code projects the states on free atoms' orbitals, made orthogonal by Löwdin's method, and our own script averages over energy, so counts and shares are approximate.", "A shell's centre is the mean energy of the middle 80% of its filled states, over all its element's atoms, and its marks are the means around their 10% and 90% points. Its count includes its share of the bonds, so a formally empty shell has one too.", "Energies are from the Fermi level, and states are counted down to −12 eV, or −17 for Ti 3d, In 5s and In 5p. A shell may have gaps between its marks, so its centre is a mean and needn't be a level. Weight in a distant band can pull a mark far out, and the centre too.", "Densities of states are of both spins, and are converged to about 5%, except beside narrow peaks and in dips. Those at the Fermi level are averaged over about 0.1 eV, so beside a steep edge they take in its tail.", "The rest of the states lies in shells that aren't named, such as most elements' outer s, or in no orbital, as between the atoms. Most metals' empty p shells aren't projected on, so their neighbours' counts and shares take in part of that weight.", "These states are calculated without spin–orbit coupling, which would split In 5p and Ir 5d."], "values": {"filled_shells": {"Ti 3d": {"electrons_per_atom": 2.7, "centre_eV": -2.67, "lower_mark_eV": -5.2, "upper_mark_eV": -0.7}, "Rh 4d": {"electrons_per_atom": 8.4, "centre_eV": -2.85, "lower_mark_eV": -4.7, "upper_mark_eV": -1.3}, "Ir 5d": {"electrons_per_atom": 8.1, "centre_eV": -3.07, "lower_mark_eV": -4.8, "upper_mark_eV": -1.4}, "In 5s": {"electrons_per_atom": 1.1, "centre_eV": -7.01, "lower_mark_eV": -8.8, "upper_mark_eV": -2.0}, "In 5p": {"electrons_per_atom": 2.4, "centre_eV": -3.92, "lower_mark_eV": -6.3, "upper_mark_eV": -1.0}}, "states_at_the_fermi_level_per_eV_per_atom": 0.28, "mean_states_per_eV_per_atom_in_ranges_from_the_fermi_level": {"−1.5 to 0 eV": 0.53, "−0.3 to 0 eV": 0.28, "0 to 0.3 eV": 0.3, "0 to 1.5 eV": 0.93}, "shares_at_the_fermi_level_percent": {"Ti 3d": 38, "Rh 4d": 23, "Ir 5d": 18, "In 5p": 13, "In 5s": 1, "the rest": 7}, "states_at_the_fermi_level_per_eV_per_atom_of_its_element": {"Ti 3d": 0.42, "Rh 4d": 0.25, "Ir 5d": 0.2, "In 5s": 0.016, "In 5p": 0.14}}, "structure": {"cell": {"a": 4.219, "c": 7.002}, "sites": [["Ti", "2a", 0, 0, 0], ["Rh", "2c", 0, 0.5, 0.25], ["Ir", "2d", 0, 0.5, 0.75], ["In", "2b", 0, 0, 0.5]], "relaxed_in": "r²SCAN", "starting_structure": "a calculated one from the Alexandria database"}, "ground_state": {"method": "r²SCAN", "program": "our DFT code", "energy_above_hull_meV_per_atom": 20, "magnetic_order": "none"}, "notes_on_the_results": {"notes": ["Within 1.5 eV of the Fermi level the density of states, per eV and atom and averaged over about 0.1 eV, is highest (2.13) at +1.40 eV. Within 1.5 eV of the Fermi level it is lowest (0.28) at −0.15 eV."]}, "run_times": {"this_property": ["Our DFT code, r²SCAN single point with density of states (4 atoms, 10×10×10 k-mesh, 19×19×19 k-mesh for the density of states): 49 s on 4 vCPUs (AMD EPYC)."]}}